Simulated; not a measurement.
{"formula": "TiSnO4", "space_group": "Cm", "property": "point defect", "of": {"defect": "interstitial Sn"}, "method": {"name": "r²SCAN supercell at one k-point, searched from several starting structures in PBEsol, corrected for its size, and set against HSE06's band edges", "program": "VASP 6.6.1, with our DFT code for the band edges and the permittivity, and pydefect 0.10.1 for the correction"}, "notes": ["Charges from +4 to 0 were calculated, in a supercell of 90 atoms whose images lie 9.9 Å apart. There, at one mean-value k-point, away from Γ, VASP relaxed 16 defect structures with PBEsol, and then, with r²SCAN, the best at each charge that the defect held. A relaxation stops, often at its first step in the second functional, once it is predicted to gain under 4 meV more in the first or 8 meV in the second, and that gain is counted. One that runs out of steps may have up to 50 meV left. The size correction (after Kumagai and Oba) uses a static permittivity of 19 to 59 by axis.", "The remaining notes are on the crystal's structure and ground state.", "The gap in r²SCAN is typically 20 to 30% too narrow, by our tests."], "caution": "Some of these results are doubtful; see the notes after them.", "structure": {"cell": {"a": 9.078, "b": 6.603, "c": 7.346, "beta": 112.33}, "sites": [["Ti", "2a", 0, 0, 0], ["Ti", "2a", 0.02, 0, 0.5073], ["Ti", "2a", 0.3414, 0, 0.8175], ["Sn", "2a", 0.343, 0, 0.317], ["Sn", "2a", 0.6761, 0, 0.1499], ["Sn", "2a", 0.6811, 0, 0.6532], ["O", "2a", 0.1153, 0, 0.7772], ["O", "2a", 0.2446, 0, 0.5303], ["O", "2a", 0.4383, 0, 0.1052], ["O", "2a", 0.5667, 0, 0.8463], ["O", "2a", 0.7909, 0, 0.4534], ["O", "2a", 0.9136, 0, 0.1893], ["O", "4b", 0.0144, 0.297, 0.4802], ["O", "4b", 0.1692, 0.1922, 0.1442], ["O", "4b", 0.351, 0.3019, 0.829]], "relaxed_in": "r²SCAN", "starting_structure": "a calculated one from the Materials Project"}, "values": {"host_band_gap_eV": 3.67, "stable_charges": [4, 3, 2], "further_charges_may_be_stable": true, "transition_levels": [{"charges": "+4/+3", "above_valence_band_eV": 2.99, "below_conduction_band_eV": 0.68, "kind": "electron localised at the defect"}, {"charges": "+3/+2", "above_valence_band_eV": null, "below_conduction_band_eV": null}], "formation_energy_with_fermi_level_at_valence_band_top_eV": {"+4": -7.23, "+3": -4.23, "+2": null}, "formation_energy_with_fermi_level_in_mid_gap_eV": 0.11, "growth_for_these_energies": {"favours_the_defect": "most", "chemical_potentials_from_elements_at_0_K_eV": {"Sn": 0.0}, "in_equilibrium_with": ["the phases into which the crystal would decompose, in its place", "elemental Sn"]}, "opposite_growth": {"chemical_potentials_from_elements_at_0_K_eV": {"Sn": -3.41}, "in_equilibrium_with": ["the phases into which the crystal would decompose, in its place", "O₂ gas at 1000 K and 1 bar", "solid SnO₂ from the Materials Project"], "adds_to_formation_energy_eV": 3.41}, "unpaired_electrons": {"+4": 0, "+3": 1}, "capture_of_a_carrier": {"charge_before": 3, "captures": "hole", "zero_phonon_line_eV": 2.99, "relaxation_energy_eV": 0.69, "mean_phonon_energy_meV": 78, "huang_rhys_factor": 8.8, "classical_barrier_to_nonradiative_capture_eV": 1.94, "emission_peak_if_radiative_eV": 2.31, "emission_width_at_300_K_eV": 0.57}}, "ground_state": {"method": "r²SCAN", "program": "our DFT code", "energy_above_hull_meV_per_atom": 34, "magnetic_order": "none"}, "notes_on_the_results": {"notes": ["Aligned by the mean electrostatic potential, HSE06's valence-band top lies 0.76 eV below r²SCAN's, and its conduction-band bottom 0.50 eV above r²SCAN's, whose gap is 2.41 eV with the supercell's settings. These values leave out spin–orbit coupling, which hardly changes the ground state's gap. Unless it is said below, a deep level stays put while those edges move, so its depth changes by that edge's shift.", "At the level (+4/+3) the electron is localised on a single Ti (one with 6 O neighbours). Its energy is taken from the orbital that it fills, in the distorted cell with that orbital empty, since r²SCAN would spread it out, and moves with the conduction-band bottom from r²SCAN to HSE06. The level (+3/+2) isn't given: a further electron may well be held like the one before it, but this method can't show how deeply. It isn't known whether the defect can turn negative.", "At a charge of +4, it has 6 O at 1.96 to 2.16 Å. At a charge of +3 the defect has the localised electron. 74% of its orbital is on one Ti, with 8% on another Ti nearby. The first Ti's 6 bonds to O, of 1.91 to 2.05 Å, lengthen by between 0.02 and 0.09 Å.", "These energies put the crystal 34 meV per atom above its competing phases of other formulas, so it is taken as level with them, which narrows the chemical potentials' range or fixes them.", "At a charge of +3 the defect can capture a hole from the valence-band top, which frees 2.99 eV. The atoms then move, by 1.6 amu^½ Å in mass-weighted distance, and give 0.69 eV to phonons, so the emission peaks at 2.31 eV. Of that relaxation, 0.29 eV is the correction for the cell's size, mostly for the ions' polarisation beyond it. The motion and its forces are only those within the cell. By the forces that set off that motion, the phonons' mean energy is 78 meV, and so the Huang–Rhys factor is 8.8. That makes the band 0.55 eV wide at half its height in the cold, and 0.57 eV at 300 K. The two states' parabolas cross 1.9 eV up, which is the classical barrier to capture without light. Any error in HSE06's gap passes into these energies. Stiff modes rule the phonons' mean energy, so the Huang–Rhys factor is a lower bound. The hole is taken from its band's edge, though by this method it first traps itself in this crystal, by 0.37 eV, which would lower the zero-phonon line by as much. In our tests in GaN, this method's emission peaks were 0.15 to 0.9 eV too low.", "By this method an electron also traps itself in the perfect crystal, by 0.29 eV, so no more than the rest of its depth binds it to the defect. Whether a charge more negative than +2 is stable isn't known, since that turns on an energy that this method can't give.", "These numbers aren't settled, and are only for information. With the Fermi level at the valence-band top, the formation energy came out at −0.72 eV or less at a charge of +2, 2.88 eV or less at +1 and 6.53 eV or less at 0. A bound isn't a run's energy, but that of the next charge with a weakly bound carrier added.", "O₂ is taken as no richer than at 1000 K and 1 bar, and all else is at 0 K. With the Fermi level less than 1.81 eV above the valence-band top its energy is below zero, so it would form until it had pushed the Fermi level back.", "The size correction reaches 2.1 eV, so the energy at a charge of +4 is less sure. Only its likeliest places were calculated, so a lower one may have been missed. Only the nearest neighbours are listed, so longer bonds may be left out. In such a compound of Ti, HSE06's gap may be too wide as well as too narrow, and the levels' depths err with it. The edges' error also passes into the formation energies of charged states, and of those with a shallow or localised carrier.", "The remaining notes are on the crystal's structure and ground state.", "Another structure of this formula, one from the Materials Project in space group Cmmm, lies 9 meV per atom below the crystal."], "on_the_method": {"known_error": "This sort of defect wasn't checked systematically, but donors' levels deeper than 0.1 eV were 0.4 eV from measured ones on average, and anion vacancies' 0.6 eV; formation energies were 0.5 eV off for Schottky and Frenkel pairs, nearly all in halides, and a like calculation of neutral oxygen vacancies was 0.8 eV off."}}, "run_times": {"this_property": ["Our DFT code, r²SCAN single point (18 atoms, 48 k-points): 13 s on 4 vCPUs (AMD EPYC).", "Our DFT code, HSE06 single point (18 atoms, 48 k-points): 56 s on 16 vCPUs (AMD EPYC).", "Our DFT code, r²SCAN single point with band energies (18 atoms, 100 k-points, bands at 4 k-points): 22 s on 4 vCPUs (AMD EPYC).", "Our DFT code, r²SCAN DFPT Γ-point phonons, permittivity and Born charges with their ground state (18 atoms, 75 k-points, further k-points of its own for the field's response): 65 s on 16 vCPUs (AMD EPYC).", "pydefect, finite-size charge corrections, 20 runs: 2 to 8 s each on 4 vCPUs, summing to 61 s.", "Its runs, timed or not, include those on the perfect crystal, and any on an element, but not those behind its hull of competing phases."]}}